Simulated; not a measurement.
{"title": "Cl• breaking the Si–Si back bond of (*Si)₂SiCl₂, on Si(100)-(2×1), with one Cl on each dimer atom (after 1 Cl₂)", "sort": "a radical's attack on a back bond", "process": "chemical etching, by neutral molecules or atoms in a vacuum, with no ions, light or solvent", "equation": "(*Si)₂SiCl₂ + Cl(g) → (*Si)SiCl₃ + *Si•", "notation": "A star marks an atom that is bound to the rest of the solid, a dot a dangling bond, and (g) one molecule or atom in the gas.", "surface": "Si(100)-(2×1), with one Cl on each dimer atom. The surface had already been through (*Si)₂(*SiCl)SiCl + Cl₂(g) → (*Si)₂SiCl₂ + *SiCl₂. Each earlier step gave the lowest such product that a search found, whatever its barrier.", "molecules": ["Cl, chlorine atom"], "series": [{"series": "A radical breaks one of a surface atom's bonds (the surface: Si(100)-(2×1), with one Cl on each dimer atom; the site: 1; the bond: to *Si (a back bond); the atom's end groups: Cl₂; the atom's bonds to the solid: 2; the atom that the radical attacks: the reacting one; the earlier steps: 1 × Cl₂)", "what_changes": "the etchant", "here": "Cl"}, {"series": "A radical breaks one of a surface atom's bonds (the etchant: Cl; the surface: Si(100)-(2×1), with one Cl on each dimer atom; the site: 1; the bond: to *Si (a back bond); the atom's end groups: Cl₂; the atom's bonds to the solid: 2; the atom that the radical attacks: the reacting one; the earlier steps: 1 × Cl₂)", "what_changes": "the reacting element", "here": "Si"}, {"series": "A radical breaks one of a surface atom's bonds (the etchant: Cl; the surface: Si(100)-(2×1), with one Cl on each dimer atom; the site: 1; the atom's end groups: Cl₂; the atom's bonds to the solid: 2; the atom that the radical attacks: the reacting one; the earlier steps: 1 × Cl₂; the kind of bond: one to the solid)", "what_changes": "the atom's replaced neighbours, and where an atom has unlike bonds the one that breaks", "here": "none, bond to *Si (a back bond)"}, {"series": "A radical breaks one of a surface atom's bonds (the etchant: Cl; the atom's end groups: Cl₂; the atom's bonds to the solid: 2; the atom that the radical attacks: the reacting one; the earlier steps: 1 × Cl₂; the kind of bond: one to the solid)", "what_changes": "the surface and its site, and where an atom has unlike bonds the one that breaks", "here": "Si(100)-(2×1), with one Cl on each dimer atom; site 1; (*Si)₂SiCl₂; bond to *Si (a back bond)"}, {"series": "A radical breaks one of a surface atom's bonds (the etchant: Cl; the surface: Si(100)-(2×1), with one Cl on each dimer atom; the site: 1; the atom's end groups at first: Cl; the atom that the radical attacks: the reacting one; the kind of bond: one to the solid; the earlier steps' gas: Cl₂)", "what_changes": "the number of earlier steps on that atom, and where an atom has unlike bonds the one that breaks", "here": "1, (*Si)₂SiCl₂, bond to *Si (a back bond)"}, {"series": "A radical breaks one of a surface atom's bonds (the etchant: X; the surface: Si(100)-(2×1), with one X on each dimer atom; the site: 1; the bond: to *Si (a back bond); the atom's end groups: X₂; the atom's bonds to the solid: 2; the atom that the radical attacks: the reacting one; the earlier steps: 1 × X₂)", "what_changes": "the halogen X", "here": "Cl"}], "method": {"slab": "The slab was cut from the bulk crystal, with 7 atomic layers and an H-capped back. The lowest 2 layers and their H are held. For this record DFT relaxed all but the 32 held atoms of the slab's 82 (Si₅₆H₁₆Cl₁₀), in a periodic cell of 10.87 by 10.87 Å at 90° (1.18 nm²) that is 27.5 Å high.", "dft": "Plane-wave PAW DFT, with a cutoff of 510 eV (around which the plane waves fade out), a 2×2 mesh of k-points shifted from Γ by 0.5 and 0.5 of a step, Gaussian smearing of 0.01 eV and a dipole correction. Each gas is one molecule in a box, at the same cutoff. Structures were converged on r²SCAN+rVV10's own forces, to 0.03 eV/Å unless a doubt says otherwise, by our optimiser, in which a learned potential only chooses the next point. Each energy is then a single point with a search for lower electronic states, magnetic ones included. The values in HSE06-D3(BJ), rev-vdW-DF2 and RPBE are such single points on r²SCAN+rVV10's structures, and not those methods' own minima or saddles. RPBE has no dispersion term, so can put a state that dispersion binds, as it does a large adsorbed molecule, far too high.", "search": "Paths were searched with the potential PET-MAD (PET-MAD-S 1.6, learned from r²SCAN without spin), with D3(BJ) added. From 2 choices of reacting atoms it relaxed 96 poses with the bonds half made, tried to climb from 4 of them to saddles, and drove the bonds from 10 other starts, and found 9 paths, repeats included. The lowest paths, if any, were then tried in DFT. Each saddle has a negative curvature in DFT, and was followed down on both sides. A lower path, or another reaction altogether, may exist. Any barrier between the gas and the path's start wasn't searched for in DFT. Beside those counts, a second search from 22 new starts, with another learned potential, offered DFT two further paths. Paths that begin after some other reaction were refused. That was so for 4 of the first search's tries, so another reaction may come first. The lowest product was also sought by a second search, from new starts. Products with no other broken bond were also sought from every side of the bond. DFT's best path from those searches strayed from the named mechanism, with its top at -0.99 eV from the reactants apart in r²SCAN+rVV10. In a further try DFT led the etchant to the bond along 5 open lines, which PET-MAD had helped to choose. On a line, one of the etchant's atoms was held near points 0.2 Å apart while the rest relaxed roughly, and was then let go. Saddles were sought freely from the humps of any line that ended as asked. Of 5 starts, 5 gave the step's new bonds with no other change, and none took the etchant to another atom or bond. The path that is given came from that try.", "clusters": "A value “on a cluster” is the slab's in HSE06-D3(BJ), plus the named method's less HSE06-D3(BJ)'s on H15Cl4Si9, which is cut from each structure around the reacting atoms, with H on its 15 cut bonds. A gas is its own cluster. Those runs are the DFT code's, all-electron and scalar-relativistic, with the functionals in x2c-TZVPPall with added diffuse functions, and with no counterpoise correction. Whatever the cluster leaves out, such as most of a molecule's binding by dispersion, stays the hybrid's. As a test of the cut, the change from r²SCAN+rVV10 to HSE06-D3(BJ) in the barrier differs by 0.02 eV between cluster and slab, or 18% of that value.", "zero_point_terms": "They are harmonic, from the vibrations of 10 atoms at and around the reacting bonds, with all the others held.", "warnings": "The optimiser's points go through the program's interface for dynamics, which can warn of a trajectory's energy whenever the search jumps to an unrelated structure. A real change of electronic state at a given structure shows against its single point, and is then listed as a doubt."}, "known_errors": ["For five abstractions of H from silanes and germane by H or Br atoms in the gas, whose measured activation energies are 0.03 to 0.22 eV, r²SCAN+rVV10 and HSE06-D3(BJ) gave no barrier, and CCSD(T) on r²SCAN+rVV10's paths was 67% too low, so all missed our mark. The highest step of one atom's removal didn't predict the measured activation energies of eight whole etches of Si and SiO₂, and missed our mark. Three of those, all by halogens or their atoms, had a stage for which no path to a stable product was found, and the other five were off by 0.8 eV on average (about 80%).", "In a random 44 steps with a whole barrier, a harder search from another seed moved that by a mean 0.04 eV (3%), and lowered no highest saddle by over 0.05 eV, but in two it found only a barrier 0.3 or 0.5 eV (5 or 48%) higher. Of eight with a partial or stray path, it lowered one by 1.05 eV (75% of those barriers' mean). Of 11 with no barrier, it gave a saddle in one. ", "Energies are electronic ones, extrapolated to no smearing, with no zero-point, thermal or entropy terms and no spin–orbit coupling. They hold for this slab and coverage, and the slab's size wasn't varied for this case.", "A surface that earlier steps prepared may not be in its lowest form. ", "A radical's barrier depends on the side from which it comes, and even a harder search can miss the best side. "], "doubts": ["Semilocal DFT spreads an unpaired electron too widely, which usually lowers a radical's barriers, and can remove them.", "Spin–orbit coupling is left out. It lowers a free halogen atom more than a bound one, so energies from the gas are too low, slightly for Cl and most for I.", "Some of these results are doubtful; see the notes after them."], "reacting_bonds": {"mechanism_searched": "The radical binds to the reacting Si atom, and the bond parts. An attack on the bond's other atom is another step.", "site_and_mechanism": "directly", "bonds_to_form": ["Si49–Cl83"], "bonds_to_break": ["Si49–Si48"]}, "outcome": "One saddle was found on the path. A free etchant may well be drawn to another atom first.", "values": [{"quantity": "barrier", "definition": "The energy of the saddle less that of the adsorbed complex. The path itself starts 0.08 eV above the latter, and no barrier between those two was calculated.", "eV": {"r²SCAN+rVV10": 0.12, "HSE06-D3(BJ)": 0.14, "rev-vdW-DF2": 0.12, "RPBE": 0.45, "ωB97M-V on a cluster": 0.01}, "agreement": "The slab's 3 methods with dispersion span 0.02 eV, or 17% of r²SCAN+rVV10's value.", "zero_point_term_to_add_eV": {"r²SCAN+rVV10": 0.01}}, {"quantity": "saddle's energy from the gas", "definition": "The energy of the saddle less that of the reactants apart. It's negative where the saddle lies below the gas's level.", "eV": {"r²SCAN+rVV10": -0.32, "HSE06-D3(BJ)": -0.19, "rev-vdW-DF2": -0.45, "RPBE": 0.13, "ωB97M-V on a cluster": -0.12}, "agreement": "The slab's 3 methods with dispersion agree on the sign, and span 0.26 eV, or 81% of r²SCAN+rVV10's value. RPBE, without dispersion, has the opposite sign to r²SCAN+rVV10.", "zero_point_term_to_add_eV": {"r²SCAN+rVV10": 0.01}}, {"quantity": "reverse barrier", "definition": "The energy of the saddle less that of the path's end.", "eV": {"r²SCAN+rVV10": 2.31, "HSE06-D3(BJ)": 2.38, "rev-vdW-DF2": 2.01, "RPBE": 2.04, "ωB97M-V on a cluster": 2.46}, "agreement": "The slab's 3 methods with dispersion span 0.37 eV, or 16% of r²SCAN+rVV10's value.", "zero_point_term_to_add_eV": {"r²SCAN+rVV10": -0.03}}, {"quantity": "adsorption energy", "definition": "The energy of the adsorbed complex less that of the reactants apart. It's negative where the gas binds, before it reacts. Only places near the reacting sites were searched.", "eV": {"r²SCAN+rVV10": -0.44, "HSE06-D3(BJ)": -0.33, "rev-vdW-DF2": -0.58, "RPBE": -0.31, "ωB97M-V on a cluster": -0.13}, "agreement": "The slab's 3 methods with dispersion agree on the sign, and span 0.25 eV, or 57% of r²SCAN+rVV10's value. RPBE, without dispersion, has the same sign as r²SCAN+rVV10.", "zero_point_term_to_add_eV": {"r²SCAN+rVV10": 0.0}}, {"quantity": "reaction energy", "definition": "The energy of the path's end less that of the reactants apart. It's negative where the step releases energy. The product is the minimum in which this path ends, and may not be the lowest.", "eV": {"r²SCAN+rVV10": -2.63, "HSE06-D3(BJ)": -2.57, "rev-vdW-DF2": -2.47, "RPBE": -1.9, "ωB97M-V on a cluster": -2.58}, "agreement": "The slab's 3 methods with dispersion agree on the sign, and span 0.16 eV, or 6% of r²SCAN+rVV10's value. RPBE, without dispersion, has the same sign as r²SCAN+rVV10.", "zero_point_term_to_add_eV": {"r²SCAN+rVV10": 0.04}}], "rate_constants": {"about": "log₁₀ of rates in s⁻¹ over one saddle at one site, by harmonic transition-state theory. Each takes its method's energies, and r²SCAN+rVV10's quantum vibrations of the atoms that the zero-point terms cover, with those under 50 cm⁻¹ raised to that. The spread is that of the methods with dispersion. It isn't the whole error, since tunnelling, other paths, anharmonic motion and the other atoms' entropy are left out. None is given where a barrier is too low for the theory, or from a molecule that the method binds by under 3kT. They haven't been checked against measurements, and aren't rates of growth or etching.", "tables": [{"of": "From the gas over the saddle. It's for a free site and an ideal gas at 1 Torr, and holds while adsorbed molecules mostly desorb again. None is given where they would mostly fill the site.", "rates": [{"celsius": 600, "log10_per_second": {"r²SCAN+rVV10": null, "HSE06-D3(BJ)": null, "rev-vdW-DF2": null, "RPBE": 3.2, "ωB97M-V on a cluster": 4.7}}]}, {"of": "From the adsorbed complex over the saddle. The molecule can desorb instead, so this doesn't rank gases by how readily they react.", "rates": [{"celsius": 25, "log10_per_second": {"r²SCAN+rVV10": 9.9, "HSE06-D3(BJ)": 9.5, "rev-vdW-DF2": 9.8, "RPBE": 4.3, "ωB97M-V on a cluster": null}}, {"celsius": 250, "log10_per_second": {"r²SCAN+rVV10": 10.8, "HSE06-D3(BJ)": 10.6, "rev-vdW-DF2": 10.8, "RPBE": 7.6, "ωB97M-V on a cluster": null}}, {"celsius": 600, "log10_per_second": {"r²SCAN+rVV10": 11.3, "HSE06-D3(BJ)": 11.2, "rev-vdW-DF2": 11.3, "RPBE": 9.4, "ωB97M-V on a cluster": null}}]}, {"of": "Backwards from the path's end over the saddle.", "rates": [{"celsius": 25, "log10_per_second": {"r²SCAN+rVV10": -25.6, "HSE06-D3(BJ)": -26.8, "rev-vdW-DF2": -20.6, "RPBE": -21.0, "ωB97M-V on a cluster": -28.2}, "spread_in_decades": 7.6}, {"celsius": 250, "log10_per_second": {"r²SCAN+rVV10": -8.9, "HSE06-D3(BJ)": -9.6, "rev-vdW-DF2": -6.0, "RPBE": -6.3, "ωB97M-V on a cluster": -10.3}, "spread_in_decades": 4.3}, {"celsius": 600, "log10_per_second": {"r²SCAN+rVV10": 0.0, "HSE06-D3(BJ)": -0.4, "rev-vdW-DF2": 1.7, "RPBE": 1.6, "ωB97M-V on a cluster": -0.9}, "spread_in_decades": 2.6}]}]}, "notes": ["A separate search over sites and conformers found no product of this equation alone that lies more than 0.05 eV below this path's.", "In the potential, 1 of the 9 paths that were found reached the product with no saddle."], "states": {"about": "All of these are r²SCAN+rVV10's, unless a key names another method. An atom's number is its place in the cell, and a bonded neighbour is any atom within about 1.3 times the sum of the covalent radii, which at a saddle can be a mere contact. Energies count from the surface before the step, with any arriving gas far away. An imaginary wavenumber is from DFT's curvature along a direction that the optimiser's model gave, so its size is a lower limit. Bader's charges are left out where their basins were doubtful, and on a slab with covalent bonds between like atoms, where their signs can mislead. Löwdin's are on another scale, and are too positive by the electrons that their orbitals miss, as their mean shows. Atoms' moments are Hirshfeld's. A slab's gap and edges are those of the whole thin slab at its k-points, surface states and underside included, so they aren't the material's own. Those points omit Γ, so they can overstate even the slab's gap, and serve only to compare states. The dipole is the whole cell's, and is positive where its positive end is on top.", "in_order": [{"state": "the surface before the step", "is": "a minimum", "lengths_Å": {"Si49–Si48": 2.41}, "bonded_neighbours_Å": {"Si48": "Si36 2.34, Si56 2.37, Si49 2.41, Si33 2.43", "Si49": "Cl73 2.04, Cl81 2.11, Si41 2.33, Si48 2.41"}, "loewdin_charges_e": {"Si48": 0.0, "Si49": 0.63, "mean of all atoms": 0.04}, "gap_eV": {"r²SCAN+rVV10": 1.61, "HSE06-D3(BJ)": 2.06}, "band_edges_from_the_vacuum_eV": {"r²SCAN+rVV10": {"highest_filled": -6.17, "lowest_empty": -4.56}, "HSE06-D3(BJ)": {"highest_filled": -6.51, "lowest_empty": -4.45}}, "dipole_e_Å": -0.63}, {"state": "the arriving gas", "is": "an atom of Cl", "bonded_neighbours_Å": {"Cl83": "none"}, "loewdin_charges_e": {"Cl83": 0.01, "mean of all atoms": 0.01}, "moments_muB": {"molecule": 1.0, "Cl83": 1.0}}, {"state": "the adsorbed complex", "is": "a minimum off the path, the lowest that was found with the gas whole, which may lie at another site", "energy_eV": -0.44, "lengths_Å": {"Cl83–Cl81": 2.72, "Cl83–Cl82": 3.43}, "bonded_neighbours_Å": {"Cl81": "Si49 2.12", "Cl82": "Si52 2.10, Si49 2.66", "Cl83": "none"}, "loewdin_charges_e": {"Cl81": -0.09, "Cl82": -0.11, "Cl83": -0.23, "mean of all atoms": 0.04}, "moments_muB": {"cell": 1.0, "Cl83": 0.71, "Cl81": 0.19}, "gap_eV": {"r²SCAN+rVV10": 0.55, "HSE06-D3(BJ)": 1.13}, "dipole_e_Å": -0.99, "other_bonds_since_the_reactants": "Si49–Cl82 formed"}, {"state": "the path's start", "is": "a minimum", "energy_eV": -0.36, "lengths_Å": {"Si49–Cl83": 4.15, "Si49–Si48": 2.36}}, {"state": "the saddle", "is": "a saddle", "energy_eV": -0.32, "lengths_Å": {"Si49–Cl83": 3.41, "Si49–Si48": 2.41}, "angles_deg": {"Si48–Si49–Cl83": 83}, "imaginary_wavenumber_per_cm": 28, "bonded_neighbours_Å": {"Si48": "Si36 2.38, Si56 2.38, Si49 2.41, Si33 2.43", "Si49": "Cl73 2.03, Cl81 2.07, Si41 2.31, Si48 2.41", "Cl83": "none"}, "loewdin_charges_e": {"Si48": 0.01, "Si49": 0.64, "Cl83": -0.26, "mean of all atoms": 0.04}, "moments_muB": {"cell": 1.0, "Cl83": 0.64, "Cl80": 0.17}, "gap_eV": {"r²SCAN+rVV10": 0.22, "HSE06-D3(BJ)": 0.72}, "dipole_e_Å": -0.84}, {"state": "the path's end", "is": "a minimum", "energy_eV": -2.63, "lengths_Å": {"Si49–Cl83": 2.05, "Si49–Si48": 3.98}, "bonded_neighbours_Å": {"Si48": "Si56 2.32, Si33 2.32, Si36 2.32", "Si49": "Cl73 2.04, Cl81 2.05, Cl83 2.05, Si41 2.38", "Cl83": "Si49 2.05"}, "loewdin_charges_e": {"Si48": 0.01, "Si49": 0.87, "Cl83": -0.17, "mean of all atoms": 0.04}, "moments_muB": {"cell": 1.0, "Si48": 0.5}, "gap_eV": {"r²SCAN+rVV10": 0.96, "HSE06-D3(BJ)": 1.3}, "dipole_e_Å": -0.61}]}, "structures": {"about": "Positions in Å of the reacting groups and the atoms that hold them, with the vacuum along +z. The minima and saddles are r²SCAN+rVV10's. The slab is periodic in its plane, so two bonded atoms may be printed a cell apart.", "the path's start": "Si33 0.01 5.42 12.52; Si36 2.83 2.69 12.35; Si41 4.11 6.87 13.59; Si48 1.49 3.98 13.77; Si49 2.85 5.50 14.97; Si56 0.54 2.17 14.94; Cl73 1.48 6.48 16.12; Cl81 4.29 5.01 16.37; Cl83 1.86 3.56 18.51", "the saddle": "Si33 0.04 5.41 12.56; Si36 2.80 2.72 12.40; Si41 4.17 6.87 13.53; Si48 1.51 4.03 13.91; Si49 2.97 5.59 15.03; Si56 0.55 2.13 14.98; Cl73 1.82 7.00 15.94; Cl81 4.41 5.32 16.50; Cl83 1.32 4.47 17.80", "the path's end": "Si33 -0.02 5.45 12.40; Si36 2.74 2.72 12.22; Si41 4.17 6.83 13.96; Si48 1.37 4.01 13.58; Si49 3.17 6.52 16.10; Si56 0.47 2.30 14.85; Cl73 2.85 8.50 16.47; Cl81 4.28 5.95 17.72; Cl83 1.32 5.65 16.28"}, "notes_on_the_results": {"doubts": ["The layer is crowded, with a Cl of the reacting atom 2.93 Å from another atom's, and the energies include that strain or its relief.", "A lower electronic state turned up at the path's end, and was relaxed there. The path itself was followed in a higher one.", "At the saddle none of the step's own bonds is clearly forming or breaking: each is either well beyond a bond's length or little changed by the unstable mode, in which Cl83 moves most. So it's either a very loose saddle or that of another motion on the way, such as a group's turning. Values that rest on it are this path's, and a better path may lie lower."]}, "run_times": ["search for the lowest product with the learned potential PET-MAD and D3(BJ), 2 runs (82 to 83 atoms): 233 to 248 s each on 16 vCPUs (AMD EPYC).", "r²SCAN+rVV10 relaxation, with the learned potential PET-MAD choosing the steps, 11 runs (80 to 83 atoms): 18 to 760 s each on 16 vCPUs (AMD EPYC, Intel Xeon).", "r²SCAN+rVV10 single point, with a search for lower electronic states, 19 runs (80 to 83 atoms): 46 to 312 s each on 16 vCPUs (AMD EPYC, Intel Xeon).", "r²SCAN+rVV10 relaxation of a molecule in the DFT code, with the learned potential PET-MAD choosing the steps, 2 runs (1 to 2 atoms): 10 to 75 s each on 8 vCPUs (AMD EPYC).", "r²SCAN+rVV10 single point of a molecule in the DFT code, with a search for lower electronic states, 2 runs (1 to 2 atoms): 13 to 127 s each on 8 vCPUs (AMD EPYC).", "relaxations with the learned potential PET-MAD and D3(BJ) (82 atoms): 205 s on 8 vCPUs (AMD EPYC).", "search for the step's paths with the learned potential PET-MAD and D3(BJ) (83 atoms): 1,383 s on 16 vCPUs (AMD EPYC).", "starts for a second search with the learned potential PET-MAD and D3(BJ) (83 atoms): 127 s on 8 vCPUs (AMD EPYC).", "searches for saddles and their ends with a learned potential, and not DFT (83 atoms): 70 s on one shared H100.", "single points on a second search's paths with the learned potential PET-MAD and D3(BJ) (83 atoms): 70 s on 4 vCPUs (AMD EPYC).", "r²SCAN+rVV10 search for saddles and their ends in the DFT code, with the learned potential PET-MAD choosing the steps (83 atoms): 4,309 s on 16 vCPUs (AMD EPYC).", "first guesses at the step's saddles with the learned potential PET-MAD and D3(BJ) (83 atoms): 187 s on 16 vCPUs (AMD EPYC).", "relaxations with a learned potential, and not DFT (83 atoms): 17 s on one shared H100.", "checks of the proposed structures with the learned potential PET-MAD and D3(BJ) (83 atoms): 19 s on 8 vCPUs (AMD EPYC).", "rev-vdW-DF2 single point of a molecule in the DFT code, with a search for lower electronic states (1 atoms): 102 s on 8 vCPUs (AMD EPYC).", "RPBE single point of a molecule in the DFT code, with a search for lower electronic states (1 atoms): 35 s on 8 vCPUs (AMD EPYC).", "HSE06-D3(BJ) single point of a molecule in the DFT code, with a search for lower electronic states (1 atoms): 33 s on 8 vCPUs (AMD EPYC).", "rev-vdW-DF2 single point, with a search for lower electronic states, 2 runs (82 to 83 atoms): 37 to 77 s each on 16 vCPUs (AMD EPYC).", "RPBE single point, with a search for lower electronic states, 2 runs (82 to 83 atoms): 27 to 61 s each on 16 vCPUs (AMD EPYC).", "HSE06-D3(BJ) single point, with a search for lower electronic states, 2 runs (82 to 83 atoms): 20 s each on one H200.", "rev-vdW-DF2 single points on 4 structures in the DFT code, with a search for lower electronic states (83 atoms): 334 s on 16 vCPUs (AMD EPYC).", "RPBE single points on 4 structures in the DFT code, with a search for lower electronic states (83 atoms): 430 s on 16 vCPUs (AMD EPYC).", "HSE06-D3(BJ) single points on 4 structures in the DFT code, with a search for lower electronic states (83 atoms): 73 s on one H200.", "r²SCAN+rVV10 force constants by finite differences in the DFT code, 8 runs (82 to 83 atoms): 700 to 2,259 s each on 16 vCPUs (AMD EPYC 9755, Intel Xeon 6975P-C, Intel Xeon Platinum 8375C).", "r²SCAN+rVV10 force constants by finite differences in the DFT code (1 atoms): 80 s on 8 vCPUs (AMD EPYC).", "search for open lines to the bond with the learned potential PET-MAD and D3(BJ) (83 atoms): 1,068 s on 16 vCPUs (AMD EPYC).", "r²SCAN+rVV10 search for a direct attack in the DFT code, with the learned potential PET-MAD choosing the steps, 5 runs (83 atoms): 2,247 to 7,416 s each on 16 vCPUs (AMD EPYC, Intel Xeon).", "search for an intact product with the learned potential PET-MAD and D3(BJ) (83 atoms): 309 s on 16 vCPUs (AMD EPYC).", "rev-vdW-DF2 single points on 3 structures in the DFT code, with a search for lower electronic states (83 atoms): 346 s on 16 vCPUs (Intel Xeon).", "RPBE single points on 3 structures in the DFT code, with a search for lower electronic states (83 atoms): 325 s on 16 vCPUs (AMD EPYC).", "HSE06-D3(BJ) single points on 3 structures in the DFT code, with a search for lower electronic states (83 atoms): 792 s on 16 vCPUs (AMD EPYC).", "single points of a molecule or a capped cluster in HSE06-D3(BJ), ωB97M-V, r²SCAN+rVV10, in a triple-zeta basis, in the DFT code, 5 runs (1 to 28 atoms): 4 to 439 s each on 8 vCPUs (AMD EPYC, Intel Xeon)."]}